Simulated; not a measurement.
{"formula": "Nb3Sb", "space_group": "Pm-3n", "property": "shifts of the vibrations at Γ with pressure", "method": {"name": "harmonic modes at Γ, from force constants by perturbation theory in r²SCAN, in cells with 2% less and more volume, with the shape and atoms relaxed", "program": "The DFT code, with our own scripts for the modes and their slopes", "known_error": "In our only test on a metal, Sb, the slope was nearly twice the measured one, while in 14 insulators without moments, half of 62 measured slopes, all under 10 cm⁻¹ per GPa, were met within 0.4."}, "notes": ["A Grüneisen parameter is −d ln ν/d ln V, and a slope is that times the frequency over the bulk modulus, both at zero pressure and 0 K.", "In our tests, two codes' Grüneisen parameters differed by up to 0.15 for lines above 170 cm⁻¹, and mostly by up to 0.4 for those from 90 to 150, and none under 90 was compared. For a line near 90 cm⁻¹ that pressure softens fast, they were −5.9 and −4.4.", "In our tests on 20 non-magnetic metals in r²SCAN, 1.5 times the k-points along each axis changed the highest line's Grüneisen parameter by 3% or less in 18, and by 10 and 14% in the other two.", "The k-points can move a metal's low modes far: in our tests a denser mesh raised one by half in one metal, and made a large imaginary one real in another.", "The values leave out spin–orbit coupling."], "caution": "Some of these results are doubtful; see the notes after them.", "values": {"highest_mode_slope_cm-1_per_GPa": 3.0, "highest_mode_gruneisen_parameter": 2.22, "least_gruneisen_parameter_of_modes_from_50_cm-1": 1.5, "modes": [{"frequency_cm-1": 111, "symmetry": "T2u", "allowed_in": "neither Raman nor infrared", "gruneisen_parameter": 2.1, "slope_cm-1_per_GPa": 1.3, "kinetic_energy_and_motion": "Sb 59%, Nb 41%"}, {"frequency_cm-1": 149, "symmetry": "T1u", "allowed_in": "infrared", "gruneisen_parameter": 1.5, "slope_cm-1_per_GPa": 1.3, "kinetic_energy_and_motion": "Nb 81%, Sb 19%"}, {"frequency_cm-1": 156, "symmetry": "T1g", "allowed_in": "neither Raman nor infrared", "gruneisen_parameter": 2.0, "slope_cm-1_per_GPa": 1.7, "kinetic_energy_and_motion": "Nb 100%"}, {"frequency_cm-1": 168, "symmetry": "T2g", "allowed_in": "Raman", "gruneisen_parameter": 2.0, "slope_cm-1_per_GPa": 1.9, "kinetic_energy_and_motion": "Nb 100%"}, {"frequency_cm-1": 189, "symmetry": "T1u", "allowed_in": "infrared", "gruneisen_parameter": 1.96, "slope_cm-1_per_GPa": 2.1, "kinetic_energy_and_motion": "Sb 51%, Nb 49%; stretches Nb–Sb"}, {"frequency_cm-1": 213, "symmetry": "T2u", "allowed_in": "neither Raman nor infrared", "gruneisen_parameter": 2.15, "slope_cm-1_per_GPa": 2.5, "kinetic_energy_and_motion": "Nb 59%, Sb 41%; stretches Nb–Sb"}, {"frequency_cm-1": 232, "symmetry": "A2g", "allowed_in": "neither Raman nor infrared", "gruneisen_parameter": 2.72, "slope_cm-1_per_GPa": 3.5, "kinetic_energy_and_motion": "Nb 100%"}, {"frequency_cm-1": 244, "symmetry": "Eg", "allowed_in": "Raman", "gruneisen_parameter": 2.22, "slope_cm-1_per_GPa": 3.0, "kinetic_energy_and_motion": "Nb 100%"}], "bulk_modulus_GPa": 180}, "structure": {"cell": {"a": 5.281}, "sites": [["Nb", "6c", 0.25, 0, 0.5], ["Sb", "2a", 0, 0, 0]], "relaxed_in": "r²SCAN", "starting_structure": "a measured one from the Crystallography Open Database"}, "ground_state": {"method": "r²SCAN", "program": "dft", "energy_above_hull_meV_per_atom": 0, "magnetic_order": "none"}, "notes_on_the_results": {"notes": ["If it's really a metal, free electrons largely hide the infrared lines.", "A separate calculation of its harmonic spectrum, by frozen waves, found no imaginary mode at its own wavevectors."]}, "run_times": {"this_property": ["r²SCAN relaxation in a fixed cell, 2 runs (8 atoms, 686 k-points, 1 step): 5 to 6 s each on 16 vCPUs (AMD EPYC).", "r²SCAN relaxation in a fixed cell (8 atoms, 686 k-points, 1 step): 10 s on 4 vCPUs (AMD EPYC).", "r²SCAN DFPT Γ-point phonons with their ground state, 3 runs (8 atoms, 686 k-points): 2.5 to 2.6 min each on 16 vCPUs (AMD EPYC), summing to 7.7 min.", "Together these used 2.1 vCPU-hours."]}}